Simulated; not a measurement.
{"formula": "VP3O9", "space_group": "Cc", "property": "a calculation that gave no result", "of": {"calculation": "the dielectric response"}, "method": {"name": "the dielectric response, for the crystal as relaxed in r²SCAN+U (U = 1 eV on V)", "program": "dft"}, "notes": ["Perturbation theory here doesn't take r²SCAN+U with spin. So this calculation moves atoms for the vibrations and the Born charges, and takes the electronic permittivity from HSE06, or failing that from PBEsol. It also repeats the whole in PBEsol, for comparison.", "The remaining notes are on the crystal's structure and ground state.", "In our tests on oxides, the gap in r²SCAN with a U missed measured ones by 0.5 eV on average, and was about as often too wide as too narrow.", "r²SCAN+U can choose the wrong magnetic order, or give one to a crystal that really has none."], "caution": "The crystal's structure or ground state is in some doubt; see the notes after the results.", "structure": {"cell": {"a": 13.242, "b": 19.169, "c": 9.473, "beta": 127.19}, "sites": [["V", "4a", 0, 0.0796, 0], ["V", "4a", 0.0034, 0.4116, 0.0035], ["V", "4a", 0.4812, 0.2553, 0.9666], ["P", "4a", 0.1287, 0.1958, 0.303], ["P", "4a", 0.1294, 0.1365, 0.8091], ["P", "4a", 0.146, 0.4728, 0.8382], ["P", "4a", 0.2253, 0.3552, 0.7098], ["P", "4a", 0.2529, 0.3135, 0.2546], ["P", "4a", 0.2653, 0.0197, 0.7743], ["P", "4a", 0.348, 0.1369, 0.6541], ["P", "4a", 0.3522, 0.1978, 0.1529], ["P", "4a", 0.3651, 0.4691, 0.6807], ["O", "4a", 0.0179, 0.214, 0.2987], ["O", "4a", 0.0283, 0.1094, 0.818], ["O", "4a", 0.0476, 0.4644, 0.8666], ["O", "4a", 0.0914, 0.1703, 0.6419], ["O", "4a", 0.0987, 0.163, 0.1381], ["O", "4a", 0.1295, 0.4695, 0.2211], ["O", "4a", 0.1288, 0.3086, 0.5641], ["O", "4a", 0.1343, 0.3374, 0.083], ["O", "4a", 0.1534, 0.0183, 0.1232], ["O", "4a", 0.1548, 0.4007, 0.7652], ["O", "4a", 0.22, 0.2609, 0.3525], ["O", "4a", 0.2177, 0.1445, 0.4625], ["O", "4a", 0.2171, 0.1897, 0.9669], ["O", "4a", 0.2282, 0.076, 0.8579], ["O", "4a", 0.2639, 0.4083, 0.6202], ["O", "4a", 0.2824, 0.4761, 0.0251], ["O", "4a", 0.3285, 0.0616, 0.7017], ["O", "4a", 0.3343, 0.2702, 0.2151], ["O", "4a", 0.3403, 0.3667, 0.3878], ["O", "4a", 0.34, 0.324, 0.873], ["O", "4a", 0.3565, 0.1887, 0.7781], ["O", "4a", 0.3678, 0.0209, 0.4307], ["O", "4a", 0.374, 0.1422, 0.278], ["O", "4a", 0.3978, 0.499, 0.8497], ["O", "4a", 0.4524, 0.2095, 0.1293], ["O", "4a", 0.4557, 0.1355, 0.6435], ["O", "4a", 0.4736, 0.4459, 0.6845]], "relaxed_in": "r²SCAN+U (U = 1 eV on V)", "starting_structure": "a measured one from the Crystallography Open Database"}, "ground_state": {"method": "r²SCAN+U", "program": "dft", "energy_above_hull_meV_per_atom": 0, "magnetic_order": "ferromagnetic", "kind_of_order_is_decided_in_this_method": false}, "notes_on_the_results": {"notes": ["It was stopped before it finished.", "The remaining notes are on the crystal's structure and ground state.", "The magnetic order is undecided, since the lowest states are too close to rank with confidence."]}, "run_times": {"this_calculation": ["r²SCAN+U finite-difference Γ-point phonons with their ground state, unfinished (78 atoms, 16 k-points, spin-polarised): 5.9 h on 16 vCPUs (Intel Xeon)."]}}